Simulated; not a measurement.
{"formula": "KHBr", "space_group": "C2/m", "property": "electric field gradients and quadrupole couplings", "method": {"name": "r²SCAN+rVV10", "program": "dft", "known_error": "In our tests on 74 crystals, 83 quadrupole couplings of various elements lay typically 10% from the measured ones, and within 25% four times in five, though small ones can be far off."}, "notes": ["The gradients are for atoms at rest. Vzz is the tensor's principal value of largest size. A coupling is the size of eQVzz/h, for the isotope's tabulated quadrupole moment Q (Stone, IAEA, INDC(NDS)-0833, 2021).", "Our tests had no ²H.", "The remaining notes are on the crystal's structure and ground state.", "The gap in r²SCAN+rVV10 is typically 20 to 30% too narrow, by our tests."], "values": {"sites": {"K": {"Vzz_1e21_V_per_m2": 0.8, "asymmetry": 0.38, "isotope": "39K", "quadrupole_coupling_size_MHz": 1.16, "highest_NQR_line_MHz": 0.596}, "H": {"Vzz_1e21_V_per_m2": 3.07, "asymmetry": 0.03, "isotope": "2H", "quadrupole_coupling_size_MHz": 0.212, "highest_NQR_line_MHz": 0.161}, "Br": {"Vzz_1e21_V_per_m2": -0.63, "asymmetry": 0.05, "Vzz_axis": "at 57° to the line to its nearest atom, an H", "isotope": "79Br", "quadrupole_coupling_size_MHz": 4.67, "highest_NQR_line_MHz": 2.33}}}, "structure": {"cell": {"a": 8.694, "b": 6.055, "c": 6.513, "beta": 87.79}, "sites": [["K", "4i", 0.1909, 0, 0.2459], ["H", "4i", 0.4716, 0, 0.9582], ["Br", "4i", 0.1803, 0, 0.7441]], "relaxed_in": "r²SCAN+rVV10", "starting_structure": "a calculated one from the Alexandria database"}, "ground_state": {"method": "r²SCAN+rVV10", "program": "dft", "energy_above_hull_meV_per_atom": 45, "magnetic_order": "none"}, "notes_on_the_results": {"notes": ["By Löwdin's projections, Br's p orbital along the axis of Vzz holds 1.94 electrons, and the two across it 1.93 each on average. These counts move charge from anions to cations, so they compare only between sites with like neighbours, and to about 0.03 electron. In our tests an imbalance of under 0.2 electron followed the gradient poorly."]}, "run_times": {"this_property": ["r²SCAN+rVV10 single point with electric field gradients (6 atoms, 216 k-points): 9 s on 4 vCPUs (Intel Xeon).", "r²SCAN+rVV10 single point (6 atoms, 216 k-points): 12 s on 4 vCPUs (Intel Xeon).", "Together these used 84 vCPU-seconds."]}}